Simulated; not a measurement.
{"formula": "Ba6IrIn2", "space_group": "P2_1/c", "property": "Mössbauer parameters", "of": {"nucleus": "193Ir"}, "method": {"name": "r²SCAN", "program": "dft", "known_error": "These runs use the DFT code's usual PAW data, as the ground state did."}, "notes": ["The hyperfine field rests on the calculated magnetic order, leaves out its orbital and dipolar parts, which can be as large, and isn't given as a value. It has hardly been tested at this nucleus, and may be several times off.", "Spin–orbit coupling is left out, which can move the gradients at and beside Ir and In. In our tests it moved some heavy elements' by next to nothing, and Bi's in Bi₂Se₃ by over half.", "The gradients are those of the magnetic state, whose order, uneven filling of the orbitals or slight distortion can give a site a gradient or an asymmetry that the structure's symmetry forbids.", "The remaining notes are on the crystal's structure and ground state.", "r²SCAN can give a metal moments that are too large, or that the real one lacks, and can choose the wrong order."], "values": {"sites": {"Ir": {"isomer_shift_mm_per_s": 3.42, "quadrupole_splitting_mm_per_s": -0.5, "Vzz_1e21_V_per_m2": -2.96, "asymmetry": 0.75, "Vzz_axis": "at 70° to its shortest bond (to Ba)", "contact_hyperfine_field_T": null}}}, "structure": {"cell": {"a": 8.115, "b": 8.893, "c": 14.215, "beta": 124.69}, "sites": [["Ba", "4e", 0.1497, 0.0244, 0.2468], ["Ba", "4e", 0.225, 0.7023, 0.0517], ["Ba", "4e", 0.3564, 0.1757, 0.0494], ["Ir", "2a", 0, 0, 0], ["In", "4e", 0.2765, 0.0882, 0.7483]], "relaxed_in": "r²SCAN", "starting_structure": "a calculated one from the Alexandria database"}, "ground_state": {"method": "r²SCAN", "program": "dft", "energy_above_hull_meV_per_atom": 20, "magnetic_order": "ferromagnetic"}, "notes_on_the_results": {"notes": ["The parameters are for atoms at rest. Velocities are for the γ ray of 73 keV. The splitting has the sign of eQVzz, for the ground level's tabulated quadrupole moment Q of +751 mb (Stone, IAEA, INDC(NDS)-0833, 2021).", "At Ir the calculation gives a contact hyperfine field of +23.8 T, counted as positive along the crystal's net spin moment.", "By Löwdin's projections in the DFT code, Ir's d orbitals hold 8.36 electrons, and dxy + dx²−y² − (dxz + dyz)/2 − dz² is −0.01, with z along the axis of Vzz. These counts move charge from anions to cations, so they compare only between sites with like neighbours, and to about 0.03 electron. A positive imbalance makes Vzz more positive, but uneven p orbitals, which aren't counted, often outweigh it.", "The isomer shift is against Ir metal, from the density at the nucleus by a straight line that is fitted to the measured shifts of 7 sites. So few sites make the known error itself unsure, and five of them are complex ions, which we calculated in salts of our own choice."]}, "run_times": {"this_property": ["r²SCAN single point with electric field gradients (18 atoms, 240 k-points, spin-polarised): 3.5 min on 16 vCPUs (Intel Xeon).", "r²SCAN single point with electric field gradients on a coarser k-mesh as a check (18 atoms, 120 k-points, spin-polarised): 3.7 min on 16 vCPUs (Intel Xeon).", "r²SCAN single point (18 atoms, 120 k-points, spin-polarised): 3.1 min on 16 vCPUs (AMD EPYC).", "Together these used 2.8 vCPU-hours."]}}